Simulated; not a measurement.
{"formula": "BaLa2ZnO5", "space_group": "I4/mcm", "property": "point defect", "of": {"defect": "N on O's site", "site": ["O", "16l", 0.1452, 0.6452, 0.3661]}, "method": {"name": "DD-RSH-CAM supercell at one k-point, with the atoms held where r²SCAN left them after a search in PBEsol, and corrected for its size", "program": "VASP 6.6.1, with our DFT code for the band gap and the permittivities, and pydefect 0.10.1 for the correction", "known_error": "Four deep acceptors' levels were 0.4 to 1.2 eV deeper than measured."}, "notes": ["In our tests on nine oxides of Zn, Cd or main-group metals, DD-RSH-CAM's gap was always wider than the measured one, by 0.7 eV on average. So this gap may be too wide, and levels may lie nearer one edge or both than is given.", "The remaining notes are on the crystal's structure and ground state.", "The gap in r²SCAN is typically 20 to 30% too narrow, by our tests."], "caution": "Some of these results are doubtful; see the notes after them.", "structure": {"cell": {"a": 6.905, "c": 11.588}, "sites": [["Ba", "4a", 0, 0, 0.25], ["La", "8h", 0.1747, 0.6747, 0], ["Zn", "4b", 0, 0.5, 0.25], ["O", "4c", 0, 0, 0], ["O", "16l", 0.1452, 0.6452, 0.3661]], "relaxed_in": "r²SCAN", "starting_structure": "a measured one from the Crystallography Open Database"}, "values": {"host_band_gap_eV": 5.79, "stable_charges": [3, 2, 0, -1], "further_charges_may_be_stable": true, "transition_levels": [{"charges": "+3/+2", "above_valence_band_eV": 1.71, "below_conduction_band_eV": 4.08}, {"charges": "+2/0", "above_valence_band_eV": 1.97, "below_conduction_band_eV": 3.81}, {"charges": "0/-1", "above_valence_band_eV": 2.64, "below_conduction_band_eV": 3.14}]}, "ground_state": {"method": "r²SCAN", "program": "our DFT code", "energy_above_hull_meV_per_atom": 0, "magnetic_order": "none"}, "notes_on_the_results": {"notes": ["Charges from +3 to −1 were calculated, in a supercell of 72 atoms whose images lie 9.8 Å apart. There, at one mean-value k-point, away from Γ, VASP relaxed 20 defect structures with PBEsol, and then, with r²SCAN, the best at each charge that the defect held. A relaxation stops, often at its first step in the second functional, once it is predicted to gain under 4 meV more in the first or 8 meV in the second, and that gain is counted. One that runs out of steps may have up to 50 meV left. The size correction (after Kumagai and Oba) uses a static permittivity of 25 to 34 by axis. Of two sites it is on the one that is lowest at a charge of −1, by 0.71 eV in PBEsol. Its other charges were started only there, and on another site its levels may differ.", "VASP then ran DD-RSH-CAM on five of the defect's structures and on the perfect cell, with the atoms held. Those are the states that were stable in r²SCAN or might become so, and the hybrid hasn't tested any other charge. The valence-band top is the perfect cell's highest level, moved by r²SCAN's step from its k-point to the true top, and the gap of 5.8 eV is DD-RSH-CAM's by our DFT code. DD-RSH-CAM's share of exact exchange falls from 100% at short range to 22% at long range, which is the inverse of the crystal's electronic permittivity, and is half way between at 0.3 Å.", "As the Fermi level rises through the gap, the defect's charge goes from +3 to +2, then 0, then −1. (+3/+2) lies 1.71 eV above the valence-band top and 4.08 eV below the conduction-band bottom. (+2/0) lies 1.97 eV above the valence-band top and 3.81 eV below the conduction-band bottom. It takes more than one electron at once (negative U), and there the charge +1 lies 0.23 eV higher. (0/−1) lies 2.64 eV above the valence-band top and 3.14 eV below the conduction-band bottom.", "Counting from the valence-band top, the study from r²SCAN's energies, in HSE06's gap of 4.7 eV, has (+3/+2) at 0.89 eV; (+2/+1) at 0.97 eV; (+1/0) at 1.01 eV; (0/−1) at 1.75 eV. That puts (+3/+2) 3.77 eV, (+2/+1) 3.68 eV, (+1/0) 3.64 eV and (0/−1) 2.90 eV below HSE06's conduction-band bottom.", "At a charge of −1, it has 1 Zn at 1.92 Å and 3 La at 2.27 to 2.66 Å, where O had 1 Zn at 1.95 Å and 3 La at 2.35 to 2.71 Å. At a charge of 0, with one unpaired electron and 77% of the atoms' spin on one N, it has 1 Zn at 1.92 Å and 3 La at 2.43 to 2.66 Å, where O had 1 Zn at 1.95 Å and 3 La at 2.35 to 2.71 Å. At a charge of +2, with one unpaired electron and 90% of the atoms' spin on one N and one O, it has 1 O at 1.35 Å, 1 Zn at 2.00 Å and 2 La at 2.62 Å, where O had 1 Zn at 1.95 Å and 3 La at 2.35 to 2.71 Å (of which 1 La is now 4.42 Å away), and lies 2.3 Å off the site, and one O atom has moved 1.3 Å towards the defect's site. At a charge of +3, with two unpaired electrons and 86% of the atoms' spin on one N and one O, it has 1 O at 1.27 Å, 1 Zn at 1.98 Å and 2 La at 2.71 Å, where O had 1 Zn at 1.95 Å and 3 La at 2.35 to 2.71 Å (of which 1 La is now 4.27 Å away), and lies 2.1 Å off the site, and one O atom has moved 1.4 Å towards the defect's site.", "At a charge of +3, DD-RSH-CAM leaves a force of 2.6 eV/Å, net of any in the perfect cell, on an atom, so that state might gain up to some tenths of an eV by relaxing.", "Much of the conduction-band bottom lies on La, whose 4f levels r²SCAN misplaces, so the defect's levels are less sure than usual.", "No charge more positive than +3 was calculated, though it may reach one, so a level may be missing. Each charge's spin was chosen at a k-point that splits degenerate levels, and in PBEsol unless another came close there, so a higher one may be the true one. At a charge of +2 and +3 it has moved so far that it is really an interstitial beside a vacancy. Only the nearest neighbours are listed, so longer bonds may be left out."]}, "run_times": {"this_property": ["Our DFT code, r²SCAN DFPT permittivity and Born charges with their ground state (18 atoms, 32 k-points, further k-points of its own for the field's response): 14 s on 16 vCPUs (AMD EPYC).", "Our DFT code, RPA@r²SCAN dielectric matrix at one q-point with its ground state (18 atoms, 4 k-points, 1,152 empty bands, 150 eV screening cutoff): 39 s on 16 vCPUs (AMD EPYC).", "Our DFT code, DD-RSH-CAM single point (18 atoms, 16 k-points): 34 s on 16 vCPUs (AMD EPYC).", "Our DFT code, DD-RSH-CAM's screened stand-in single point with band energies (18 atoms, 16 k-points, bands at 1 k-point): 50 s on 16 vCPUs (AMD EPYC).", "Our DFT code, r²SCAN single point (18 atoms, 32 k-points): 10 s on 4 vCPUs (AMD EPYC).", "Our DFT code, HSE06 single point with band energies (18 atoms, 16 k-points, bands at 1 k-point): 37 s on 16 vCPUs (AMD EPYC).", "Our DFT code, r²SCAN single point with band energies (18 atoms, 75 k-points, bands at 4 k-points): 11 s on 4 vCPUs (AMD EPYC).", "Our DFT code, r²SCAN DFPT Γ-point phonons, permittivity and Born charges with their ground state (18 atoms, 32 k-points, further k-points of its own for the field's response): 23 s on 16 vCPUs (AMD EPYC).", "pydefect, finite-size charge corrections, 26 runs: 2 to 4 s each on 4 vCPUs, summing to 57 s.", "Its runs, timed or not, include those on the perfect crystal, and the semilocal search for the defect's structures."]}}